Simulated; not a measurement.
{"formula": "RbMn(O2)Cl3", "space_group": "Pcca", "property": "altermagnetism and spin splitting", "method": {"name": "r²SCAN+U+rVV10 (U = 1.7 eV on Mn)", "program": "dft", "known_error": "Its classing of a given order agreed with a second analysis for all 137 antiferromagnets in our tests, so it is as sure as the calculated order and structure."}, "notes": ["The remaining notes are on the crystal's structure and ground state.", "In our tests on five chlorides and bromides, the gap in r²SCAN with a U was up to 1.5 eV too narrow.", "r²SCAN+U+rVV10 can choose the wrong magnetic order, or give one to a crystal that really has none."], "structure": {"cell": {"a": 8.884, "b": 6.666, "c": 10.943}, "sites": [["Rb", "4d", 0.25, 0, 0.127], ["Mn", "4c", 0, 0.452, 0.25], ["O", "8f", 0.0337, 0.2646, 0.8023], ["Cl", "4e", 0.25, 0.5, 0.141], ["Cl", "8f", 0.0908, 0.2258, 0.3862]], "relaxed_in": "r²SCAN+U+rVV10 (U = 1.7 eV on Mn)", "starting_structure": "a calculated one from the Alexandria database"}, "values": {"is_altermagnet": false, "largest_spin_moment_within_a_sphere_μB": 3.54}, "ground_state": {"method": "r²SCAN+U+rVV10", "program": "dft", "energy_above_hull_meV_per_atom": 207, "magnetic_order": "antiferromagnetic"}, "notes_on_the_results": {"notes": ["In the calculated order, spins are opposed in all of the Mn–Mn pairs at 4.49 Å and in all at 5.51 Å. The real crystal's pattern can be another.", "It isn't an altermagnet, since a translation takes one spin's atoms to the other's, which makes the two spins' bands the same at every k-point. Of the orders that were searched, the best altermagnet lies 2.1 meV per Mn higher. That compares the best order of each sort on the structure and k-points of the search's rougher runs, and so leaves out what each gains by relaxing."]}}